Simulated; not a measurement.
{"formula": "CsAuS2", "space_group": "P4/mbm", "property": "relaxed structure and formation energy", "method": {"name": "r²SCAN+rVV10", "program": "our DFT code"}, "notes": ["A learned potential took the relaxation's first steps, and DFT finished it. No distortion of lower symmetry was looked for, except any that an order of spins or orbitals brings, so the crystal may be unstable against one.", "The values with spin–orbit coupling rest on a further run, with no atom moved. All the others leave it out. In our tests on six compounds, our DFT code and VASP differed by 0.01 eV per atom on average in the coupling's effect on the formation energy.", "The hull is built from a list of measured and predicted phases of these elements, in the same method. Most of those were relaxed by a learned potential and then loosely by DFT, which in a few left the potential's cell as it was.", "In our tests the cohesive energies of 22 transition metals missed by 0.4 eV per atom on average, and a compound carries its elements' errors in proportion.", "The formation energy is relative to bcc Cs, fcc Au and orthorhombic S₈.", "The gap in r²SCAN+rVV10 is typically 20 to 30% too narrow, by our tests."], "values": {"formation_energy_eV_per_atom": -0.712, "energy_above_hull_meV_per_atom": 0, "cohesive_energy_eV_per_atom": 3.4, "band_gap_eV": 1.19, "gap_is_direct": false, "least_direct_gap_eV": 1.67, "density_g_per_cm3": 5.75, "volume_Å3_per_atom": 28.45, "magnetic_order": "none", "formation_energy_with_spin_orbit_eV_per_atom": -0.726, "band_gap_with_spin_orbit_eV": 1.2, "least_direct_gap_with_spin_orbit_eV": 1.68, "dimensions_of_bonding": 3, "is_polar": false, "nearest_neighbours_Å": {"Au–S": 2.37, "Cs–S": 3.57}, "neighbours": {"Cs": "8 S at 3.57 Å and 2 Cs at 3.58 Å [CsS₈ cube]", "Au": "4 S at 2.37 Å [AuS₄ square, angles 82 to 98°]", "S": "2 Au at 2.37 Å (98° apart) and 4 Cs at 3.57 Å"}, "shortest_distances_of_other_pairs_Å": {"Au–Au": 3.58, "Cs–Au": 3.99}, "lowest_mixture_of_other_formulas": [{"formula": "Cs2S5", "space_group": "P2_12_12_1", "share_of_atoms": 0.438, "formation_energy_eV_per_atom": -0.779, "structure_is_from": "the Materials Project"}, {"formula": "Cs4Au6S5", "space_group": "P31m", "share_of_atoms": 0.312, "formation_energy_eV_per_atom": -0.742, "structure_is_from": "the Materials Project"}, {"formula": "CsAu3S2", "space_group": "P-3m1", "share_of_atoms": 0.25, "formation_energy_eV_per_atom": -0.515, "structure_is_from": "the Materials Project"}], "energy_above_that_mixture_meV_per_atom": -11}, "structure": {"cell": {"a": 7.973, "c": 3.581}, "sites": [["Cs", "2a", 0, 0, 0], ["Au", "2d", 0, 0.5, 0], ["S", "4h", 0.1377, 0.6377, 0.5]], "relaxed_in": "r²SCAN+rVV10", "before_relaxation": {"source": "a calculated one, made by putting other elements into a structure from the Materials Project or the Crystallography Open Database and relaxing it with the learned potential PET-OMat", "space_group": "P4/mbm", "cell": {"a": 8.223, "c": 3.638}, "sites": [["Cs", "2a", 0, 0, 0], ["Au", "2d", 0, 0.5, 0], ["S", "4h", 0.133, 0.633, 0.5]]}}, "notes_on_the_results": {"notes": ["Through its 4 S, Au shares edges with 2 Au. That count leaves out Cs.", "Another structure of this formula, one from Alexandria in space group Cmcm, lies 48 meV per atom above the crystal.", "The relaxed crystal is itself among the listed phases, one from our own calculations.", "No moments survive from a start with parallel spins.", "The band gap is indirect, from M to a point near k = (0.5, 0.48, 0.25). The least direct gap lies at a point near k = (0.5, 0.5, 0.2). Here k is in the reciprocal axes of the conventional cell."], "on_the_method": {"known_error": "On compounds with a large volume per atom in our tests, it missed measured formation enthalpies by 0.06 eV per atom and volumes by 1.7% on average. Its competing phases and elements may have used any of our builds. Put on one zero, their energies agreed within 0.13 meV per atom in nine of ten, but about one magnetic run in fifty ended in another state."}}, "run_times": {"relaxation_and_ground_state": ["Our DFT code, r²SCAN+rVV10 single point, 3 runs (8 atoms): from 8 s (24 k-points) to 18 s (63 k-points, spin-polarised) on 4 vCPUs (Intel Xeon), summing to 41 s.", "Our DFT code, r²SCAN+rVV10 relaxation (8 atoms, 63 k-points, 5 steps): 19 s on 4 vCPUs (Intel Xeon).", "Our DFT code, r²SCAN+rVV10 single point with band energies, 3 runs (8 atoms, 63 k-points): from 9 s (bands at 20 k-points) to 16 s (bands at 49 k-points) on 4 vCPUs (Intel Xeon), summing to 39 s.", "Our DFT code, r²SCAN+rVV10+SOC single point with band energies (8 atoms, 24 k-points, bands at 13 k-points): 14 s on 16 vCPUs (Intel Xeon).", "Together these used 10 vCPU-minutes."]}}